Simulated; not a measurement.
{"formula": "C10H8Br2CdN2", "space_group": "Pban", "property": "band gap", "method": {"name": "HSE06, without phonons or spin–orbit coupling, but for the values that name the coupling", "program": "dft", "known_error": "In our tests on 150 semiconductors to which it gave 1 to 4 eV, HSE06 missed the measured gap by 0.3 eV on average, and was up to about 1 eV too narrow in ionic ones."}, "notes": ["Coordinates of k are in the reciprocal axes of the conventional cell."], "structure": {"origin_choice": 2, "cell": {"a": 11.761, "b": 12.486, "c": 3.859}, "sites": [["N", "4g", 0.0502, 0.25, 0], ["H", "8m", 0.0421, 0.0906, 0.1342], ["H", "8m", 0.1682, 0.5829, 0.1413], ["Cd", "2a", 0.25, 0.25, 0], ["C", "4g", 0.6874, 0.25, 0], ["C", "8m", 0.0083, 0.6608, 0.0724], ["C", "8m", 0.1258, 0.6571, 0.0747], ["Br", "4j", 0.25, 0.09, 0.5]], "relaxed_in": "r²SCAN+rVV10", "starting_structure": "a measured one from the Crystallography Open Database"}, "values": {"band_gap_eV": 3.33, "gap_type": "indirect", "valence_top_at": "Γ", "conduction_bottom_at": "zone-boundary point k = (0, 0, 0.5)", "least_direct_gap_eV": 3.74, "least_direct_gap_at": "zone-boundary point k = (0, 0, 0.5)", "band_gap_with_spin_orbit_eV": 3.29}, "ground_state": {"method": "r²SCAN+rVV10", "program": "dft", "energy_above_hull_meV_per_atom": 190, "band_gap_eV": 2.54, "magnetic_order": "none"}, "notes_on_the_results": {"notes": ["The gap with spin–orbit coupling is HSE06's, less the 0.04 eV that the coupling takes from the gap in r²SCAN on this structure."]}, "run_times": {"this_property": ["HSE06 single point with band energies (46 atoms, 24 k-points, bands at 6 k-points): 30 s on 32 vCPUs (AMD EPYC).", "r²SCAN single point (46 atoms, 20 k-points): 12 s on 4 vCPUs (AMD EPYC).", "r²SCAN single point (46 atoms, 84 k-points): 16 s on 16 vCPUs (AMD EPYC).", "r²SCAN single point with band energies, 2 runs (46 atoms, 20 k-points): 10 s (bands at 8 k-points) and 21 s (bands at 59 k-points) on 16 vCPUs (AMD EPYC).", "r²SCAN+SOC single point with band energies (46 atoms, 20 k-points, with a search for the band edges over many further k-points): 26 s on 16 vCPUs (AMD EPYC).", "Together these used 36 vCPU-minutes.", "Of these, the runs added for a study of the band edges with spin–orbit coupling (methods run: r²SCAN, r²SCAN+SOC) used 20 vCPU-minutes.", "A calculation may also rest on runs that weren't added for it."]}}